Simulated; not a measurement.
{"formula": "K3AgCu2F9", "space_group": "P-1", "property": "altermagnetism and spin splitting", "method": {"name": "r²SCAN+U (U = 3 eV on Cu)", "program": "dft", "known_error": "Its classing of a given order agreed with a second analysis for all 137 antiferromagnets in our tests, so it is as sure as the calculated order and structure."}, "notes": ["These values belong to the calculated collinear order, which may well not be the real one, and another order would have others.", "In the calculated order, spins are opposed in all of the Cu–Cu pairs at 3.90 Å and in none at 4.05 Å. The real crystal's pattern can be another.", "The remaining notes are on the crystal's structure and ground state.", "r²SCAN+U can choose the wrong magnetic order, or give one to a crystal that really has none.", "Where Cu is beyond divalent, the gap and the moments can be false: r²SCAN with a U gave both to LaCuO₃, whose films are paramagnetic metals (Wang et al., arXiv:2504.07369, 2025).", "With a U, an order of the d orbitals can distort a crystal far more than it really does."], "caution": "The crystal's structure or ground state is in some doubt; see the notes after the results.", "values": {"is_altermagnet": false, "largest_spin_moment_within_a_sphere_μB": 0.8}, "structure": {"cell": {"a": 5.752, "b": 5.847, "c": 7.214, "alpha": 89.11, "beta": 89.45, "gamma": 60.76}, "sites": [["K", "1a", 0, 0, 0], ["K", "2i", 0.3475, 0.3245, 0.673], ["Ag", "1b", 0, 0, 0.5], ["Cu", "2i", 0.317, 0.3437, 0.1558], ["F", "1c", 0, 0.5, 0], ["F", "1d", 0.5, 0, 0], ["F", "1e", 0.5, 0.5, 0], ["F", "2i", 0.1332, 0.198, 0.3142], ["F", "2i", 0.1367, 0.6871, 0.3138], ["F", "2i", 0.4009, 0.7944, 0.6769]], "relaxed_in": "r²SCAN+U (U = 3 eV on Cu)", "starting_structure": "a calculated one from the Alexandria database"}, "ground_state": {"method": "r²SCAN+U", "program": "dft", "energy_above_hull_meV_per_atom": 20, "magnetic_order": "antiferromagnetic"}, "notes_on_the_results": {"notes": ["It isn't an altermagnet, since a translation takes one spin's atoms to the other's, which makes the two spins' bands the same at every k-point. None of the orders that were searched is one.", "The remaining notes are on the crystal's structure and ground state.", "The crystal's relaxation began in space group P-3m1 with 15 atoms in the primitive cell, and didn't keep that symmetry.", "The crystal has moments on Ag, which has no U, and in our tests on such compounds the gap in r²SCAN+U was typically a third of HSE06's."]}}